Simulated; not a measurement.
{"formula": "BaCu3In3", "space_group": "Pmmn", "property": "relaxed structure and formation energy", "method": {"name": "r²SCAN", "program": "dft", "known_error": "On alloys and other crystals with few anions or none in our tests, it missed measured formation enthalpies by 0.05 eV per atom and volumes by 1.5% on average. Its competing phases and elements may have used any of our builds. Put on one zero, their energies agreed within 0.13 meV per atom in nine of ten, but about one magnetic run in fifty ended in another state."}, "notes": ["A learned potential took the relaxation's first steps, and DFT finished it. No distortion of lower symmetry was looked for, except any that an order of spins or orbitals brings, so the crystal may be unstable against one.", "The hull is built from a list of measured and predicted phases of these elements, in the same method. Most of those were relaxed by a learned potential and then loosely by DFT, which in a few left the potential's cell as it was.", "In our tests the cohesive energies of 22 transition metals missed by 0.4 eV per atom on average, and a compound carries its elements' errors in proportion.", "The states at the Fermi level are averaged over about 0.1 eV.", "A label such as Cu1 counts that element's sites, in the structure's order.", "The formation energy is relative to bcc Ba, fcc Cu and tetragonal In.", "Our list of phases has no other structure of this formula, so none was compared."], "structure": {"origin_choice": 2, "cell": {"a": 4.418, "b": 7.678, "c": 8.78}, "sites": [["Ba", "2a", 0.25, 0.25, 0.2297], ["Cu", "2b", 0.25, 0.75, 0.4494], ["Cu", "4e", 0.25, 0.0271, 0.9277], ["In", "2b", 0.25, 0.75, 0.1302], ["In", "4e", 0.25, 0.0572, 0.6194]], "relaxed_in": "r²SCAN", "before_relaxation": {"source": "a guess, made by putting other elements into a structure that a learned potential had relaxed, and scaling its cell", "space_group": "Pmmn", "origin_choice": 2, "cell": {"a": 4.489, "b": 7.691, "c": 8.973}, "sites": [["Ba", "2a", 0.25, 0.25, 0.2305], ["Cu", "2b", 0.25, 0.75, 0.4509], ["Cu", "4e", 0.25, 0.0271, 0.9114], ["In", "2b", 0.25, 0.75, 0.132], ["In", "4e", 0.25, 0.0554, 0.6145]]}}, "values": {"formation_energy_eV_per_atom": -0.21, "energy_above_hull_meV_per_atom": 114, "cohesive_energy_eV_per_atom": 3.2, "band_gap_eV": 0.0, "states_at_fermi_level_per_eV_per_atom": 0.35, "unenhanced_sommerfeld_coefficient_mJ_per_K2_per_mol_of_atoms": 0.83, "density_g_per_cm3": 7.5, "volume_Å3_per_atom": 21.27, "magnetic_order": "none", "dimensions_of_bonding": 3, "is_polar": false, "nearest_neighbours_Å": {"Cu–Cu": 2.58, "Cu–In": 2.72, "Ba–Cu": 3.16}, "neighbours": {"Ba": "8 Cu (2 at 3.16, 4 at 3.36 and 2 at 3.58 Å) and 6 In (4 at 3.49 and 2 at 3.73 Å)", "Cu1": "7 In (4 at 2.73, 2 at 2.79 and 1 at 2.80 Å) and 2 Ba at 3.58 Å", "Cu2": "2 Cu at 2.58 Å, 4 In (1 at 2.72, 1 at 2.77 and 2 at 2.84 Å) and 3 Ba (1 at 3.16 and 2 at 3.36 Å)", "In1": "7 Cu (2 at 2.77, 1 at 2.80 and 4 at 2.84 Å) and 4 In at 3.45 Å", "In2": "4 Cu (1 at 2.72, 2 at 2.73 and 1 at 2.79 Å), 5 In (1 at 2.96, 2 at 3.17 and 2 at 3.45 Å) and 3 Ba (2 at 3.49 and 1 at 3.73 Å)"}, "lowest_mixture_of_other_formulas": [{"formula": "Cu", "share_of_atoms": 0.429}, {"formula": "BaIn4", "space_group": "I4/mmm", "share_of_atoms": 0.357, "formation_energy_eV_per_atom": -0.513, "structure_is_from": "the Materials Project"}, {"formula": "BaIn2", "space_group": "Imma", "share_of_atoms": 0.214, "formation_energy_eV_per_atom": -0.655, "structure_is_from": "the Materials Project"}], "energy_above_that_mixture_meV_per_atom": 114}, "notes_on_the_results": {"notes": ["No lower state came from starting with parallel spins."]}, "run_times": {"relaxation_and_ground_state": ["The learned potential PET-MAD, first guess at the structure, which DFT may not use (14 atoms): 11 s on 4 vCPUs (AMD EPYC).", "r²SCAN single point, 4 runs (14 atoms): from 15 s (108 k-points, light settings) to 33 s (108 k-points, spin-polarised, light settings) on 4 vCPUs (Intel Xeon), summing to 94 s.", "r²SCAN single point (14 atoms, 320 k-points): 9 s on 16 vCPUs (AMD EPYC).", "r²SCAN relaxation, 2 runs (14 atoms): 10 s (144 k-points, 5 steps) and 28 s (320 k-points, 4 steps) on 16 vCPUs.", "r²SCAN single point with band energies (14 atoms, 168 k-points, bands at 158 k-points): 19 s on 16 vCPUs (AMD EPYC).", "Together these used 25 vCPU-minutes."]}}